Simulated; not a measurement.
{"title": "Diffusion of Os through TiAl₃, by Al vacancies", "series": ["Guests in TiAl₃, on the Al site", "Os in intermetallic compounds, on a host atom's site"], "method": "Plane-wave PAW DFT in our DFT code, in a neutral periodic cell of the ideal crystal, of fixed size, at 0 K, with no zero-point energy or spin–orbit coupling. The learned potential PET-MAD-S 1.6 proposed starting structures, and gives none of the values. r²SCAN relaxed them with quicker settings: a 2×2×2 k-mesh, a smearing of 0.2 eV, coarser grids, larger cores for a host's late metals, and plane waves that fade out around 390 eV. r²SCAN's energies are single points at those structures, on a 6×6×5 mesh (interpolated from a coarser one) with that cutoff at 570 eV and a search for lower electronic and magnetic states, and are extrapolated from a smearing of 0.1 eV to none. PBEsol, RPBE and optB86b-vdW gave single points on the coarse mesh, with spin only where r²SCAN has moments and with those structures stretched to each one's own lattice, and take r²SCAN's correction for the mesh.", "search": "The potential found 31 forms and tried 136 paths between them. r²SCAN then made 19 relaxations, screened the saddles that could matter by single points, and made 6 climbing-image elastic bands, from bent starts. No saddle's vibrations were calculated. The search allows one vacancy, within 5.2 Å of the guest, and at most one host atom on a wrong site, so it leaves out clusters of vacancies. This is diffusion through the perfect lattice, while in a real film grain boundaries are often much faster.", "definitions": "The migration barrier is the highest saddle of the lowest path found on which the guest can travel without end, over the defect's lowest form. The pair has to travel as a whole, so the vacancy must also get round the guest, or leave it and come back. A binding energy is positive where the two attract. The activation energies are the highest saddle over the lone guest on its site, with and without the cost of making the vacancy, and hold at low temperature while few guests are paired. But where a vacancy costs less than the binding energy, most guests on these sites are paired in equilibrium, so the one with equilibrium vacancies counts from the pair, and equals the migration barrier. Clusters aren't allowed for. A guest that prefers another sort of site has to pay that difference too. A removed host atom goes to a reservoir at either of two limits. Each is where the host meets that pure element (hexagonal close-packed Ti; face-centred cubic Al) or, if that comes first, where the other element's vacancies cost nothing. Each method has its own limits, which are named as in r²SCAN. These are outer bounds, which ignore antisites, the host's other compounds and any that the guest would form. A relaxation volume is by how much the defect would swell the crystal at a fixed shape (which the bulk modulus also assumes), and directions are on the conventional cell's three axes.", "known_errors": "Against measurements, the main method's activation energies with equilibrium vacancies, taken at a pure element's chemical potential or midway between the two and not at these records' narrower limits, were 51% off on average (2.25 eV, and at worst 101% too high, for Mo in MoSi₂) for 10 cases in TiC, ZrC, NbC, NiAl, MoSi₂, TiSi₂, CoSi₂ and TiN, and 9 were too high. That misses our mark for the values. The other functionals erred alike. The cell's size and the search's limits explain a part. The rest, which wasn't tested, is probably that real samples are off stoichiometry, and diffuse by clusters of defects or along boundaries. So diffusion in a real film may be many decades faster. The barrier wasn't checked apart from the other terms. In tests, a final mesh 1.6 times as dense moved 9 barriers by 0.01 eV on average (0.4% of their size, and 0.03 eV at most), and 21 vacancies' formation energies by 0.03 eV on average (1.4% of their size, and 0.13 eV at most). Cells of twice the size moved 14 barriers by 0.09 eV on average (3.0% of their size, and 0.39 eV at most), and 12 vacancies' formation energies by 0.07 eV on average (2.3% of their size, and 0.29 eV at most). VASP in our DFT code's place moved 7 barriers by 0.01 eV on average (0.3% of their size, and 0.02 eV at most), and 4 vacancies' formation energies by 0.01 eV on average (0.3% of their size, and 0.02 eV at most). The search can miss a lower path or form. Of 53 routes that a test searched again, twice as hard and with other potentials, 4 ended with a saddle or a resting form over 0.1 eV lower, and 2 with one that much higher, by up to 23% of the barrier. Binding energies are less sure in proportion. The denser mesh moved 7 of them by 0.03 eV on average (9% of their size, and 0.06 eV at most), and the larger cells moved 10 by 0.04 eV (10%, and 0.14 eV at most).", "doubts": ["Some of these results are doubtful; see the notes after them."], "host": {"name": "TiAl₃", "structure": "TiAl₃ type", "space_group": "I4/mmm (139)", "r²SCAN lattice constants, Å": [3.825, 3.825, 8.56], "r²SCAN bulk modulus, GPa": 115, "supercell": "108 sites, at least 11.48 Å from their images", "formation energy, eV per atom": {"r²SCAN": -0.44, "PBEsol": -0.4, "RPBE": -0.39, "optB86b-vdW": -0.4}, "r²SCAN mean Bader charges, e": {"Ti": 0.9, "Al": -0.3}, "r²SCAN chemical potentials, in eV from the pure elements'": {"Ti-rich": {"Ti": 0.0, "Al": -0.58}, "Al-rich": {"Ti": -1.74, "Al": 0.0}}}, "values": {"migration barrier, eV": {"r²SCAN": 1.76, "PBEsol": 1.49, "RPBE": 1.51, "optB86b-vdW": 1.48}, "vacancy's formation energy, eV": {"against pure Al": {"r²SCAN": 2.55, "PBEsol": 2.56, "RPBE": 2.28, "optB86b-vdW": 2.44}, "Ti-rich": {"r²SCAN": 1.97, "PBEsol": 2.02, "RPBE": 1.76, "optB86b-vdW": 1.9}, "Al-rich": {"r²SCAN": 2.55, "PBEsol": 2.56, "RPBE": 2.28, "optB86b-vdW": 2.44}}, "activation energy with equilibrium vacancies, eV": {"Ti-rich": {"r²SCAN": 3.04, "PBEsol": 2.91, "RPBE": 2.73, "optB86b-vdW": 2.76}, "Al-rich": {"r²SCAN": 3.62, "PBEsol": 3.45, "RPBE": 3.25, "optB86b-vdW": 3.3}}, "binding energy of the lowest pair, eV": {"r²SCAN": 0.69, "PBEsol": 0.6, "RPBE": 0.54, "optB86b-vdW": 0.62}, "activation energy at a fixed concentration of vacancies, eV": {"r²SCAN": 1.07, "PBEsol": 0.9, "RPBE": 0.97, "optB86b-vdW": 0.86}, "the path's highest hop that moves the guest": {"in which": "the guest moves 2.67 Å", "its top over the lowest pair, eV": {"r²SCAN": 1.76, "PBEsol": 1.49, "RPBE": 1.51, "optB86b-vdW": 1.48}}, "directions": "That barrier is for travel within the (0 0 1) plane or any equivalent. A vacancy that goes further than 5.2 Å from the guest wasn't tried, and might open more directions at that barrier.", "migration barrier in all three dimensions (an upper bound), eV": {"r²SCAN": 2.17, "PBEsol": 1.91, "RPBE": 1.87, "optB86b-vdW": 1.86}, "agreement": "r²SCAN, PBEsol, RPBE and optB86b-vdW put the migration barrier from 1.48 to 1.76 eV, a spread of 16% of r²SCAN's value."}, "rates": {"about": "Each is log₁₀ of a rate in s⁻¹, as ν exp(−E/kT) with that functional's energy. ν is 1.7 THz, the frequency in a sine-shaped well of the limiting hop's r²SCAN height, length and mass. That leaves out the entropy and the number of equivalent hops, which can add two or more decades, and an error of 0.1 eV is 0.75 decades at 400 °C.", "one pair's passages over the highest saddle": {"100 °C": {"r²SCAN": -11.5, "PBEsol": -7.9, "RPBE": -8.2, "optB86b-vdW": -7.7}, "400 °C": {"r²SCAN": -0.9, "PBEsol": 1.1, "RPBE": 0.9, "optB86b-vdW": 1.2}, "800 °C": {"r²SCAN": 4.0, "PBEsol": 5.2, "RPBE": 5.1, "optB86b-vdW": 5.3}}}, "the lowest form, in r²SCAN": {"form": "The guest is on a site of Ti, 0.15 Å from its centre. Empty or shared site: Al (2.8 Å from the guest). An atom of Ti (2.7 Å from the guest) stands on a site of Al.", "guest's nearest atoms' distances, Å": {"Al": [2.55, 2.59, 2.78, 2.78, 2.84, 2.84, 2.84, 2.84, 2.88, 2.88], "Ti": [2.7]}, "guest's Bader charge, e": -3.82, "guest's Bader volume, Å³": 35.2, "guest's moment, μB": 0.0, "relaxation volume, Å³": -8.3, "atoms around the guest (x y z from it, Å)": "Al -1.74 1.87 0.00; Al -1.74 -1.92 0.00; Ti 1.99 1.83 0.00; Al -1.77 -0.03 -2.14; Al -1.77 -0.03 2.14; Al 0.13 1.88 -2.12; Al 0.13 1.88 2.12; Al 0.14 -1.93 2.08; Al 0.14 -1.93 -2.08; Al 2.03 -0.08 2.03; Al 2.03 -0.08 -2.03"}, "the highest saddle, in r²SCAN": {"on a hop in which": "the guest moves 2.67 Å", "guest's nearest atoms' distances, Å": {"Ti": [2.56, 2.56], "Al": [2.58, 2.58, 2.86, 2.86, 2.86, 2.86]}, "guest's Bader charge, e": -2.74, "guest's Bader volume, Å³": 32.2, "guest's moment, μB": 0.0, "relaxation volume, Å³": -8.3, "atoms around the guest (x y z from it, Å)": "Ti 0.95 -0.95 2.18; Ti -0.95 0.95 -2.18; Al 0.96 -0.96 -2.20; Al -0.96 0.96 2.20; Al 0.85 -2.73 0.00; Al 2.73 -0.85 0.00; Al -2.73 0.85 0.00; Al -0.85 2.73 0.00"}, "path": {"about": "Energies here are r²SCAN's with the quicker settings, over form A, which is the lowest with the final ones. These hops can be repeated without end, and each round advances the guest by 1.91 Å along [1 0 0] on average.", "forms": {"A": {"energy, eV": 0.0, "form": "The guest is on a site of Ti, 0.15 Å from its centre. Empty or shared site: Al (2.8 Å from the guest). An atom of Ti (2.7 Å from the guest) stands on a site of Al."}, "B": {"energy, eV": 0.46, "form": "The guest is on a site of Al, 0.05 Å from its centre. Empty site: Al (2.8 Å from the guest)."}, "C": {"energy, eV": 0.96, "form": "The guest is on a site of Al, 0.02 Å from its centre. Empty site: Al (2.7 Å from the guest)."}}, "hops": [{"from": "B", "to": "C", "in which": "an atom of Al moves 2.71 Å", "top, eV": 1.61}, {"from": "C", "to": "C", "in which": "the guest moves 2.67 Å", "top, eV": 1.79}, {"from": "C", "to": "B", "in which": "an atom of Al moves 2.71 Å", "top, eV": 1.61}]}, "notes_on_the_results": {"doubts": ["The host's atoms are arranged otherwise in the lowest pair than round the lone vacancy. The other methods take r²SCAN's choice for each, which may itself make their binding energies differ."]}, "run_times": ["r²SCAN relaxation of the perfect supercell, in our DFT code (108 atoms): 36 s on 16 vCPUs (AMD EPYC).", "r²SCAN single points at the full cutoff, on the fine mesh with a search for lower electronic states, and on the coarse mesh, in our DFT code, 2 runs (107 to 108 atoms): 334 to 1,045 s each on 32 vCPUs (AMD EPYC, Intel Xeon).", "single points in PBEsol, RPBE, optB86b-vdW, in our DFT code, 2 runs (107 to 108 atoms): 152 to 158 s each on 8 vCPUs (AMD EPYC, Intel Xeon).", "relaxations of a reference crystal or molecule in each functional, in our DFT code, 8 runs (1 to 4 atoms): 6 to 109 s each on 8 vCPUs (AMD EPYC).", "a search for forms and paths with the learned potential PET-MAD-S 1.6, which only proposes structures (107 atoms): 1,504 s on 8 vCPUs (AMD EPYC).", "a stretch of the search for the lowest path, which is many r²SCAN relaxations and elastic bands, in our DFT code (107 atoms): 128 s on one H100.", "r²SCAN single points at the full cutoff, on the fine mesh with a search for lower electronic states, and on the coarse mesh, in our DFT code, 6 runs (107 to 108 atoms): 31 to 48 s each on one H100.", "single points in PBEsol, RPBE, optB86b-vdW, in our DFT code, 2 runs (107 to 108 atoms): 10 to 28 s each on one H100.", "a search for single sites' forms with the learned potential PET-MAD-S 1.6, which only proposes structures, 2 runs (107 to 108 atoms): 194 to 367 s each on 4 vCPUs (AMD EPYC, Intel Xeon).", "r²SCAN relaxations of one site, in our DFT code, 2 runs (107 to 108 atoms): 139 to 347 s each on 8 vCPUs (AMD EPYC, Intel Xeon 6975P-C)."]}